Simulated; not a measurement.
{"material": "amorphous Al₇₂Si₁₂Hf₉Ta₇ oxide", "family": "amorphous high-κ oxides", "design": {"base": "Al", "second": "Hf", "second_percent": 9, "third": "Si", "third_percent": 12, "fourth": "Ta", "fourth_percent": 7, "nitrogen": 0}, "nominal_atomic_percent": {"Al": 26.92, "Hf": 3.36, "O": 62.62, "Si": 4.49, "Ta": 2.62}, "method": "One cell of this glass, which learned potentials quenched from the melt and DFT then relaxed. One cell's values scatter about the glass's. Springs kept the hot anions from pairing. So fast a quench leaves more disorder than a real glass has, and the composition may really crystallise or unmix. VASP then calculated the cells in r²SCAN+rVV10 at one k-point, without spin. A cell counts as relaxed if no force is over 0.15 eV/Å. A learned potential proposes how the ions follow a strain or a field, and directions in which it slides are pinned. That can leave one cell's modulus a fifth too high. The moduli are Voigt's averages, an upper bound. Neighbours are counted within 1.32 times the cation's usual distance to its three nearest anions, and their means are over the cations. The mean bond length averages each kind of bond's median. The formation energy is from the elements' crystals and molecules, whose runs had their own cutoff and k-meshes, with no correction. The electrons' responses are plain r²SCAN's. The spectrum is of independent electrons on a finer mesh, with the empty bands raised by HSE06's shift. Tauc's line is fitted where α is 30,000 to 200,000 per cm, and no gap is given where it ends well below the cells' lowest transitions. The index is at 633 nm, from ε∞ in a finite field, with that spectrum's dispersion.", "check_against_measurements": {"summary": "Against measurements on dense films and bulk glasses of oxides and oxynitrides, this method's mean error, and its root-mean-square error in a change, were: density 1% low and 5% (45 cases); Young's modulus 18% low and 21% (29 cases); index 1% high and 3% (34 cases); dielectric constant κ 3% low and 37% (76 cases); Tauc gap 13% low and 23% (31 cases, and 1 with no value). Over amorphous materials of all sorts, they were 1% high and 2% for 50 bond lengths, and 1% high and 13% for 53 coordination numbers. No formation energy or thermal conductivity was compared.", "properties": {"density": {"bar": "met", "least_change_taken_as_resolved": "12%"}, "Young's modulus": {"bar": "missed, with an error in a change of 21% (23% among films), against a bar of 11% and 64% for predicting no change", "least_change_taken_as_resolved": "26%"}, "refractive index": {"bar": "missed, with an error in a change of 4.1% among films, against a bar of 3.5% and 19% for predicting no change", "least_change_taken_as_resolved": "7%"}, "dielectric constant κ": {"bar": "missed, with an error in a change of 37% (45% among films), against a bar of 15% and 90% for predicting no change", "least_change_taken_as_resolved": "57%"}, "Tauc gap": {"bar": "missed, with an error in a change of 23%, against a bar of 9% and 39% for predicting no change", "least_change_taken_as_resolved": "26%"}, "mean bond length": {"bar": "missed, with an error in a change of 2.7% among films, against a bar of 2% and 22% for predicting no change", "least_change_taken_as_resolved": "4%"}, "mean coordination number": {"bar": "missed, with an error in a change of 13% (15% among films), against a bar of 10% and 69% for predicting no change", "least_change_taken_as_resolved": "17%"}}}, "atoms_in_the_cell": {"Al": 27, "Hf": 3, "O": 64, "Si": 5, "Ta": 3}, "density_g_per_cm3": 4.191, "youngs_modulus_gpa": 124.216, "mean_coordination": 4.737, "mean_bond_length_angstrom": 1.837, "formation_energy_ev_per_atom": -3.208, "static_dielectric_constant": 9.275, "refractive_index": 1.727, "tauc_gap_ev": 5.497, "bulk_modulus_gpa": 110.192, "shear_modulus_gpa": 47.334, "electronic_dielectric_constant": 2.928, "hse06_gap_between_levels_at_gamma_ev": 5.165, "failures": [], "structure_from_the_learned_potential": {"cubic_cell_side_angstrom": 10.555, "positions_angstrom": {"Al": [[5.094, 4.831, 2.453], [10.003, 2.704, 4.1], [8.141, 4.118, 6.317], [1.466, 9.381, 0.848], [7.726, 4.64, 0.113], [9.841, 8.051, 5.381], [7.402, 10.181, 4.639], [2.21, 1.694, 5.261], [3.426, 2.256, 8.24], [4.106, 5.966, 8.067], [1.442, 9.744, 3.69], [6.18, 9.442, 0.673], [7.77, 4.281, 3.208], [2.86, 7.156, 2.369], [6.42, 1.598, 9.807], [2.025, 6.897, 9.759], [5.199, 6.599, 0.428], [1.985, 4.029, 2.808], [0.659, 5.74, 4.399], [5.306, 8.413, 6.68], [3.371, 4.106, 5.395], [9.984, 3.123, 1.127], [10.137, 5.607, 9.493], [10.491, 0.208, 6.144], [3.75, 0.548, 10.32], [8.234, 7.182, 3.318], [8.11, 7.76, 0.037]], "Hf": [[9.411, 0.254, 1.306], [10.277, 2.497, 8.667], [2.611, 3.853, 10.554]], "O": [[7.47, 0.743, 3.25], [5.481, 7.61, 5.097], [5.325, 9.13, 2.145], [6.29, 7.862, 10.464], [8.608, 4.204, 1.672], [8.173, 8.583, 4.482], [4.133, 5.327, 6.401], [5.339, 1.966, 8.273], [7.753, 5.816, 6.043], [7.744, 0.918, 8.899], [0.225, 7.302, 9.375], [9.748, 1.924, 2.532], [3.539, 4.171, 1.768], [3.735, 9.026, 6.949], [10.134, 0.589, 7.908], [2.822, 8.653, 3.329], [3.163, 0.459, 8.622], [9.86, 8.882, 7.108], [6.629, 9.429, 7.168], [5.568, 10.186, 4.741], [2.063, 7.727, 0.838], [0.663, 6.962, 5.92], [8.516, 7.377, 1.669], [3.856, 6.508, 9.829], [0.37, 1.717, 5.2], [8.423, 6.108, 9.896], [2.647, 3.065, 4.126], [8.498, 3.519, 4.636], [1.307, 5.35, 10.244], [0.214, 9.488, 4.857], [7.891, 9.68, 0.808], [9.077, 3.078, 7.281], [2.337, 6.373, 7.97], [2.882, 10.334, 0.988], [9.61, 3.954, 10.039], [2.653, 0.435, 4.04], [3.272, 2.567, 6.46], [4.46, 6.57, 2.033], [0.099, 9.677, 10.333], [1.674, 4.822, 5.785], [1.742, 2.893, 8.786], [6.12, 5.139, 0.856], [8.536, 0.266, 5.899], [9.773, 6.73, 4.079], [0.296, 4.157, 3.617], [1.217, 3.293, 1.326], [6.873, 3.496, 9.468], [7.019, 5.833, 3.571], [1.563, 9.005, 8.444], [8.727, 8.777, 9.133], [3.784, 2.268, 10.209], [5.546, 6.861, 7.52], [6.39, 3.931, 6.788], [4.766, 4.789, 4.248], [9.932, 1.642, 0.02], [4.389, 4.251, 8.652], [7.077, 1.747, 0.915], [10.535, 5.173, 7.82], [0.473, 9.886, 2.233], [1.979, 5.887, 3.198], [6.329, 3.303, 2.869], [5.435, 0.106, 10.247], [4.935, 1.192, 2.515], [1.797, 0.251, 6.477]], "Si": [[1.169, 5.823, 6.976], [5.805, 3.521, 8.227], [2.581, 9.908, 7.567], [10.461, 8.821, 8.843], [6.475, 1.739, 2.407]], "Ta": [[5.873, 5.879, 5.556], [4.357, 10.141, 3.348], [8.211, 10.14, 7.754]]}}, "structure_relaxed_by_dft": {"cubic_cell_side_angstrom": 10.559, "positions_angstrom": {"Al": [[5.095, 4.83, 2.452], [10.002, 2.705, 4.1], [8.132, 4.104, 6.31], [1.453, 9.384, 0.844], [7.738, 4.637, 0.11], [9.841, 8.055, 5.385], [7.412, 10.192, 4.649], [2.212, 1.698, 5.264], [3.425, 2.25, 8.245], [4.111, 5.974, 8.067], [1.44, 9.743, 3.691], [6.183, 9.441, 0.685], [7.768, 4.287, 3.205], [2.862, 7.158, 2.361], [6.425, 1.593, 9.814], [2.026, 6.898, 9.763], [5.209, 6.596, 0.429], [1.984, 4.028, 2.805], [0.658, 5.746, 4.39], [5.308, 8.425, 6.676], [3.379, 4.106, 5.39], [9.99, 3.12, 1.126], [10.143, 5.609, 9.492], [10.49, 0.213, 6.143], [3.754, 0.548, 10.33], [8.239, 7.19, 3.324], [8.121, 7.768, 0.043]], "Hf": [[9.413, 0.259, 1.303], [10.274, 2.494, 8.67], [2.624, 3.857, 10.554]], "O": [[7.475, 0.754, 3.261], [5.47, 7.621, 5.094], [5.316, 9.128, 2.149], [6.296, 7.863, 10.476], [8.607, 4.19, 1.672], [8.175, 8.585, 4.492], [4.147, 5.317, 6.408], [5.338, 1.971, 8.283], [7.759, 5.809, 6.045], [7.753, 0.926, 8.908], [0.227, 7.3, 9.378], [9.759, 1.923, 2.532], [3.542, 4.17, 1.769], [3.733, 9.033, 6.948], [10.138, 0.587, 7.911], [2.812, 8.647, 3.331], [3.171, 0.457, 8.631], [9.864, 8.881, 7.114], [6.629, 9.44, 7.163], [5.584, 10.202, 4.756], [2.059, 7.73, 0.835], [0.663, 6.97, 5.919], [8.53, 7.383, 1.675], [3.863, 6.517, 9.831], [0.372, 1.722, 5.199], [8.432, 6.113, 9.906], [2.65, 3.062, 4.124], [8.491, 3.512, 4.628], [1.311, 5.345, 10.231], [0.211, 9.494, 4.86], [7.893, 9.683, 0.802], [9.07, 3.08, 7.286], [2.347, 6.381, 7.969], [2.874, 10.334, 0.986], [9.612, 3.955, 10.04], [2.653, 0.429, 4.05], [3.27, 2.567, 6.467], [4.461, 6.566, 2.028], [0.091, 9.684, 10.33], [1.692, 4.838, 5.777], [1.738, 2.877, 8.799], [6.131, 5.14, 0.857], [8.553, 0.267, 5.898], [9.777, 6.736, 4.076], [0.296, 4.157, 3.624], [1.215, 3.306, 1.32], [6.88, 3.502, 9.474], [7.02, 5.841, 3.572], [1.568, 9.004, 8.451], [8.726, 8.773, 9.134], [3.785, 2.266, 10.216], [5.551, 6.871, 7.517], [6.386, 3.935, 6.792], [4.763, 4.791, 4.249], [9.936, 1.646, 0.016], [4.385, 4.259, 8.669], [7.071, 1.746, 0.918], [10.547, 5.173, 7.815], [0.468, 9.89, 2.235], [1.981, 5.887, 3.188], [6.325, 3.311, 2.871], [5.438, 0.104, 10.258], [4.928, 1.192, 2.527], [1.792, 0.259, 6.486]], "Si": [[1.176, 5.833, 6.971], [5.806, 3.527, 8.236], [2.58, 9.916, 7.574], [10.463, 8.821, 8.841], [6.47, 1.742, 2.415]], "Ta": [[5.876, 5.884, 5.554], [4.359, 10.14, 3.366], [8.215, 10.142, 7.762]]}}, "run_times": ["melt and quench on the learned potential PET-MAD-S 1.6 (with VASP's single points, to correct its pressure), 6 runs (99 to 102 atoms): 3,896 to 8,269 s each on 4 vCPUs (AMD EPYC, Intel Xeon).", "r²SCAN+rVV10 relaxation in VASP, 6 runs (99 to 102 atoms): 234 to 422 s each on 16 vCPUs (AMD EPYC, Intel Xeon).", "r²SCAN response to a field in VASP, 4 runs (99 to 102 atoms): 842 to 1,731 s each on 16 vCPUs (AMD EPYC, Intel Xeon).", "r²SCAN+rVV10 force constants in VASP, 4 runs (99 to 102 atoms): 622 to 831 s each on 16 vCPUs (AMD EPYC).", "r²SCAN+rVV10 elastic constants in VASP, 6 runs (99 to 102 atoms): 677 to 1,389 s each on 16 vCPUs (AMD EPYC, Intel Xeon).", "HSE06 levels in VASP, 4 runs (99 to 102 atoms): 103 to 144 s each on 16 vCPUs (AMD EPYC, Intel Xeon).", "r²SCAN optical spectrum in VASP, 4 runs (99 to 102 atoms): 473 to 544 s each on 16 vCPUs (AMD EPYC)."]}